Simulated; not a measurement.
{"formula": "Ba2MgAu6Si", "space_group": "R-3m", "property": "optical response and colour of a metal", "method": {"name": "r²SCAN", "program": "dft", "known_error": "In our tests on 21 metals, its reflectance near 633 nm missed the measured one by 4 percentage points in the median, but by 19 to 28 in copper, TiN and AuAl₂, and in an earlier test by 38 in VN."}, "notes": ["The spectrum is that of independent particles, without local fields or spin–orbit coupling. The free electrons' damping isn't calculated, but taken as 0.1 eV. The transitions between bands are smeared by 0.1 eV, and their lifetimes, which would smooth peaks and dips, are left out.", "A reflectance is a flat surface's at normal incidence, and the colour is that of its mirror reflection in daylight. They and ε are means over polarisations. The film is free-standing and has that mean ε, and the sunlight is AM1.5G. The sphere is far smaller than the wavelength, and a value for a range is a mean over photon energy. The dip is the lowest clear local minimum from 390 to 750 nm, and its place is only rough.", "r²SCAN puts the filled d bands of Au too high, so any transitions from them begin too low, in a true metal by some tenths of an eV.", "The lowest plasmon is taken as the first energy at which ε₁ rises through zero with an ε₂ under 2, or under 5 if that zero is sharp. The strongest peak of energy loss can lie far higher. Over 8 eV ε₁ often grazes zero, so the plasmon can be many eV wide, and another zero could have counted. Its energy hasn't been tested against measurement."], "values": {"unscreened_plasma_energy_of_free_electrons_eV": 3.82, "least_unscreened_plasma_energy_over_polarisations_eV": 1.99, "polarisation_of_plasmon_and_onset": "across c", "lowest_plasmon_eV": 8.94, "interband_onset_eV": null, "reflectance_percent": {"450 nm": 54, "550 nm": 51, "633 nm": 57, "650 nm": 59}, "permittivity_at_633_nm": {"ε1": -5.7, "ε2": 11}, "dip_in_reflectance": {"wavelength_nm": 530, "reflectance_percent": 49}, "interband_ε2": {"0.5 eV": 60, "0.75 eV": 43, "1 eV": 35, "1.25 eV": 29, "1.5 eV": 19, "2 eV": 11, "3 eV": 7.2, "5 eV": 4.9}, "plasmonic_quality_−ε1/ε2_at_633_nm": 0.5, "colour_CIELAB": {"L*": 78, "a*": 4, "b*": -1, "C*": 4}, "sunlight_absorbed_by_an_opaque_piece_percent": 38, "daylight_through_a_10_nm_film_percent": 37, "width_of_hyperbolic_range_eV": 0.0, "absorption_of_a_small_sphere_in_water_um2_per_um3": {"400 to 700 nm": 25, "700 to 1350 nm": 5.3}, "mean_interband_ε2_from_800_to_2500_nm": 35}, "structure": {"cell": {"a": 6.786, "c": 18.403}, "sites": [["Ba", "6c", 0, 0, 0.2861], ["Mg", "3a", 0, 0, 0], ["Au", "18h", 0.1405, 0.8595, 0.1141], ["Si", "3b", 0, 0, 0.5]], "relaxed_in": "r²SCAN", "starting_structure": "a calculated one from the Alexandria database"}, "ground_state": {"method": "r²SCAN", "program": "dft", "energy_above_hull_meV_per_atom": 85, "magnetic_order": "none"}, "notes_on_the_results": {"notes": ["The free electrons' plasma energy is 3.82 eV (4.5 across c and 2.0 along c). The plasmon is given for light polarised across c, where the crystal conducts best. That polarisation's ε₁ first rises through zero at 7.13 eV, but with an ε₂ of 2.6 that is too damped to count as a plasmon. With such a loss a zero counts only if its width is under a fifth of its energy, and this one's width is 5.74 eV. The lowest zero that is sharp, or has little loss, is the plasmon at 8.94 eV.", "Up to 8 eV, the mean ε₂ of the transitions between bands has a local peak of 6.1 at 4.6 eV. For light polarised across c, the ε₂ of the transitions between bands is already over 1 at 0.3 eV, the lowest energy that is looked at, so no onset is given. A clear window, in which it stays under 1 just above the plasmon, is looked for only where the plasmon lies under 5 eV.", "At 633 nm, by axis, ε is −8.5 + 12i across c and −0.25 + 11i along c. Depending on the polarisation, it reflects 63% across c and 44% along c, a contrast of 20 points by the unrounded values.", "Between 0.5 and 5 eV, a small sphere of it in water absorbs with its most prominent peak at 3.60 eV, where its cross-section for each volume is 68 μm² per μm³ and ε is −1.9 + 4.7i for the polarisation that absorbs most. By 5 eV that cross-section has risen further, to 90. The sphere's plasmon needs ε₁ near −3.5 and a small ε₂.", "From 3.77 eV to 5.31 eV, ε₁ is negative for one polarisation and positive for another, and that is the widest of several such stretches. But to count as hyperbolic it has to be larger in size than ε₂ in both, and no such range is 0.05 eV wide. Within that stretch it comes nearest at 4.60 eV, where ε is −1.1 + 5.7i across c and 1.3 + 6.8i along c."]}, "run_times": {"this_property": ["r²SCAN single point with independent-particle optics (10 atoms, 320 k-points, 155 bands, k·p interpolation between the k-points): 2.3 min on 4 vCPUs (Intel Xeon)."]}}